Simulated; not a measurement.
{"formula": "Ba2CdGa7", "space_group": "P-4m2", "property": "optical response and colour of a metal", "method": {"name": "r²SCAN", "program": "dft", "known_error": "In our tests on 21 metals, its reflectance near 633 nm missed the measured one by 4 percentage points in the median, but by 19 to 28 in copper, TiN and AuAl₂, and in an earlier test by 38 in VN."}, "notes": ["The spectrum is that of independent particles, without local fields or spin–orbit coupling. The free electrons' damping isn't calculated, but taken as 0.1 eV. The transitions between bands are smeared by 0.1 eV, and their lifetimes, which would smooth peaks and dips, are left out.", "A reflectance is a flat surface's at normal incidence, and the colour is that of its mirror reflection in daylight. They and ε are means over polarisations. The film is free-standing and has that mean ε, and the sunlight is AM1.5G. The sphere is far smaller than the wavelength, and a value for a range is a mean over photon energy.", "The lowest plasmon is taken as the first energy at which ε₁ rises through zero with an ε₂ under 2, or under 5 if that zero is sharp. The strongest peak of energy loss can lie far higher. Over 8 eV ε₁ often grazes zero, so the plasmon can be many eV wide, and another zero could have counted. Its energy hasn't been tested against measurement."], "values": {"unscreened_plasma_energy_of_free_electrons_eV": 3.93, "least_unscreened_plasma_energy_over_polarisations_eV": 2.68, "polarisation_of_plasmon_and_onset": "across c", "lowest_plasmon_eV": 11.6, "interband_onset_eV": null, "reflectance_percent": {"450 nm": 60, "550 nm": 57, "633 nm": 59, "650 nm": 58}, "permittivity_at_633_nm": {"ε1": -1.4, "ε2": 26}, "interband_ε2": {"0.5 eV": 79, "0.75 eV": 40, "1 eV": 24, "1.25 eV": 23, "1.5 eV": 24, "2 eV": 25, "3 eV": 18, "5 eV": 5.2}, "plasmonic_quality_−ε1/ε2_at_633_nm": 0.05, "colour_CIELAB": {"L*": 80, "a*": 2, "b*": -2, "C*": 3}, "sunlight_absorbed_by_an_opaque_piece_percent": 39, "daylight_through_a_10_nm_film_percent": 19, "width_of_hyperbolic_range_eV": 0.0, "absorption_of_a_small_sphere_in_water_um2_per_um3": {"400 to 700 nm": 12, "700 to 1350 nm": 5.4}, "mean_interband_ε2_from_800_to_2500_nm": 34}, "structure": {"cell": {"a": 4.583, "c": 10.952}, "sites": [["Ba", "2g", 0, 0.5, 0.2569], ["Cd", "1a", 0, 0, 0], ["Ga", "1b", 0.5, 0.5, 0], ["Ga", "1c", 0.5, 0.5, 0.5], ["Ga", "1d", 0, 0, 0.5], ["Ga", "2g", 0, 0.5, 0.6258], ["Ga", "2g", 0, 0.5, 0.8637]], "relaxed_in": "r²SCAN", "starting_structure": "a calculated one from the Alexandria database"}, "ground_state": {"method": "r²SCAN", "program": "dft", "energy_above_hull_meV_per_atom": 8, "magnetic_order": "none"}, "notes_on_the_results": {"notes": ["The free electrons' plasma energy is 3.93 eV (4.4 across c and 2.7 along c). The plasmon is given for light polarised across c, where the crystal conducts best. That polarisation's ε₁ first rises through zero at 1.52 eV, but with an ε₂ of 22 that is too damped to count as a plasmon. The lowest zero that is sharp, or has little loss, is the plasmon at 11.60 eV.", "For light polarised across c, the ε₂ of the transitions between bands is already over 1 at 0.3 eV, the lowest energy that is looked at, so no onset is given. A clear window, in which it stays under 1 just above the plasmon, is looked for only where the plasmon lies under 5 eV.", "At 633 nm, by axis, ε is −3.0 + 28i across c and 1.7 + 23i along c. Depending on the polarisation, it reflects 61% across c and 55% along c, a contrast of 6 points.", "The absorption of a small sphere of it in water has no strong, clear peak between 0.5 and 5 eV, but rises to 95 μm² per μm³ by 5 eV. The sphere's plasmon needs ε₁ near −3.5 and a small ε₂.", "From 0.94 eV to 1.52 eV, ε₁ is negative for one polarisation and positive for another, and that is the widest of several such stretches. But to count as hyperbolic it has to be larger in size than ε₂ in both, and no such range is 0.05 eV wide. Within that stretch it comes nearest at 1.12 eV, where ε is −14 + 22i across c and 11 + 27i along c."]}, "run_times": {"this_property": ["r²SCAN single point with independent-particle optics (10 atoms, 256 k-points, 128-point k-mesh for the optics, 141 bands, k·p interpolation between the k-points): 2.3 min on 4 vCPUs (Intel Xeon)."]}}